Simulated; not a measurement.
{"formula": "ZrTi3Ni2", "space_group": "C2/m", "property": "plasma frequency and Fermi velocity", "method": {"name": "r²SCAN", "program": "The DFT code and BoltzTraP2 26.3.1", "known_error": "In our tests on 28 metals, its plasma frequencies missed the measured ones by 13% in the median and were mostly too high, most of all in the magnets Fe and FeSn, at 1.7 and 2.6 times the measured."}, "notes": ["BoltzTraP2 interpolated the bands from 2444 irreducible k-points. The sums over the Fermi surface are at 300 K, without spin–orbit coupling. The plasma frequency is Drude's, unscreened. All electrons are taken to have one mean free path λ, which isn't calculated. Correlations that make electrons heavier are left out.", "These are the figures of the magnetic order that is given, and can change much with that order."], "caution": "The crystal's structure or ground state is in some doubt; see the notes after the results.", "structure": {"cell": {"a": 13.594, "b": 4.261, "c": 7.53, "beta": 120.7}, "sites": [["Zr", "4i", 0.1263, 0, 0.1885], ["Ti", "4i", 0.0575, 0, 0.7154], ["Ti", "4i", 0.3004, 0, 0.9823], ["Ti", "4i", 0.3834, 0, 0.4599], ["Ni", "4i", 0.236, 0, 0.5941], ["Ni", "4i", 0.5008, 0, 0.1648]], "relaxed_in": "r²SCAN", "starting_structure": "a calculated one from the Alexandria database"}, "values": {"plasma_frequency_eV": 2.05, "rms_fermi_velocity_1e5_m_per_s": 1.75, "resistivity_times_mean_free_path_1e-16_ohm_m2": 22.2, "lowest_plasma_frequency_eV": 1.9, "highest_plasma_frequency_eV": 2.31, "resistivity_times_mean_free_path_along_best_axis_1e-16_ohm_m2": 18.0, "resistivity_times_mean_free_path_along_worst_axis_1e-16_ohm_m2": 25.2, "spin_polarisation_of_current_percent": 13}, "ground_state": {"method": "r²SCAN", "program": "dft", "energy_above_hull_meV_per_atom": 83, "magnetic_order": "ferromagnetic", "kind_of_order_is_decided_in_this_method": false}, "notes_on_the_results": {"notes": ["The plasma frequency is 2.31 eV at 12° from the normal to the bc plane, 1.91 along b and 1.90 at 12° from c, with a root mean square of 2.05.", "The resistivity times λ is 18.0 × 10⁻¹⁶ Ω m² at 18° from the normal to the bc plane, 25.0 at 18° from c and 25.2 along b, with a harmonic mean of 22.2.", "The mean plasma frequency is 1.54 eV for the majority spin and 1.35 eV for the minority spin, which add in squares. In these sums the two spins have 0.43 and 0.39 states per eV and atom, with root-mean-square velocities of 1.83 and 1.66 × 10⁵ m/s. With one relaxation time, the current's spin polarisation is 13%, in favour of the majority spin.", "The remaining notes are on the crystal's structure and ground state.", "The magnetic order is undecided, since the lowest states are too close to rank with confidence. DFT often gives a metal weak moments that the real one lacks, so this one's may not be real."]}, "run_times": {"this_property": ["r²SCAN single point with band energies, 12 runs (12 atoms, 576 k-points, spin-polarised): from 40 s to 1.8 min (both of those: bands at 489 k-points) on 16 vCPUs, summing to 15 min.", "BoltzTraP2, band interpolation and Boltzmann transport, 4 runs (12 atoms, 18 bands): from 16 s (814 irreducible k-points) to 56 s (2,444 irreducible k-points) on 4 vCPUs (Intel Xeon), summing to 1.8 min.", "Together these used 4.1 vCPU-hours."]}}